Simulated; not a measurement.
{"material": "amorphous SiO₂/largely crystalline HfO₂ with an oxide layer of 75% Ce and 25% Sr", "family": "dipole layers between amorphous silica and largely crystalline hafnia", "design": {"dopant": "Sr", "codopant": "Ce", "share": 75}, "added_cations_1e14_per_cm2": {"Ce": 5.44, "Sr": 1.81}, "method": "Learned potentials made this structure. NEP89 quenched the two films, and PET-MAD relaxed them, and then, with every mass set to 25 u, melted the middle of the stack at 5000 K, held it at 3200 K for 4.5 ps, cooled it to 1400 K in 9 ps and then to 100 K, and relaxed it. r²SCAN at 500 eV (PAW, Γ point, dipole correction) then relaxed it for up to 12 steps, towards 0.12 eV/Å. Atoms tagged 0 stayed where the potentials put them, and those tagged 2 moved as one body. The undoped stacks' and crystalline oxides' values were calculated beforehand in the DFT code, with the same PAW files. A threshold shift is the vacuum step of a blank, which is the same stack with a layer of HfO₂, less this stack's.", "check_against_measurements": "This method missed its check: for six elements, differences between mean shifts were 0.32 V off, where 0.25 was allowed and predicting no change gives 0.44. That supports a large change's direction, and not its size. The other quantities are unchecked. No measured shift was compared for Ce. Measured with Sr alone, in other stacks: the most negative of five caps of unknown dose (Kirsch et al., Applied Physics Letters, 2008), whose shifts were 0.25 to 0.6 V in size (Sivasubramani et al., VLSI Symposium 2007).", "limits": "There is no silicon channel, gate metal or fixed charge, and the layer was put at the interface by hand. The potentials have no explicit long-range electrostatics. PET-MAD's energies favour large dipoles more than r²SCAN's do, so it probably exaggerates differences between layers. The slab's free faces can set its gap. The melt's height is fixed by an assumed volume for each oxide, which the added thickness mostly repeats.", "note": "This is one small glass. Its step scatters from glass to glass by 0.6 to 1.2 V, depending on the layer, so only the mean of many is a prediction. A state's shares are as the DFT code divides it among the atoms, and another division would give other shares.", "zero_of_the_shifts": "The blank only adds HfO₂ to HfO₂, which should shift nothing, yet its vacuum step lies 0.26 ± 0.05 V from that of the stack with no layer, for an unknown cause. So the zero of these shifts is unsure by about that much, and those from the blank were mostly more negative than the measured ones.", "threshold_shift_of_all_cells_V": {"mean": -0.599, "standard_error": 0.063, "cells": 122, "mean_from_the_stack_with_no_layer": -0.347}, "r2SCAN": {"vacuum_step_hafnia_less_silica_eV": 0.001, "slab_gap_eV": 1.374, "highest_filled_state_shares": {"Si": 0.0, "O": 0.94, "Hf": 0.05, "Ce": 0.0, "Sr": 0.0}, "lowest_empty_state_shares": {"Si": 0.0, "O": 0.04, "Hf": 0.0, "Ce": 0.95, "Sr": 0.0}, "threshold_shift_V": -1.975, "largest_force_left_eV_per_angstrom": 0.063, "dopants": {"Ce": {"effective_coordination_number": 5.65, "oxygen_bond_angstrom": 2.267, "share_of_its_oxygens_on_Si": 0.37, "share_of_its_oxygens_on_Hf": 0.56}, "Sr": {"effective_coordination_number": 5.85, "oxygen_bond_angstrom": 2.54, "share_of_its_oxygens_on_Si": 0.64, "share_of_its_oxygens_on_Hf": 0.21}}, "Si_O_Si_bridges": 43, "oxygens_on_one_Si": 10, "O_O_bonds": 0}, "structure_from_the_learned_potentials": {"cell_angstrom": [10.5, 10.5, 30.0], "elements": "Si Si O O O Si O Si Si O O Si O O Si O O O O O O Si O O Si Si Si Si O O O Si O O O O Si O Si O O O O O Si O O O Si O O Si O Si O O Si O O O Si O Si O O O O O Si O Si O O O O Hf O Hf O Hf O O Hf O Hf Hf O O Hf O O O Hf O Hf O Hf O O O Hf O Hf O Hf Hf O Hf O O O O O O O O O O O O Hf O O O O Hf Hf O O Hf O O O Hf Hf Hf O Hf O O Hf O O O Ce Ce O O O O O O O Ce O Sr Ce Ce O O O Ce O Sr O O", "tags": "0110110001000111101101101011110110011101111111001001001110100000110001002121111122221222211212122111112211122121112121212212121212222122211122111111111111111111111111", "positions_angstrom": [[5.265, 9.789, 6.497], [7.547, 5.777, 9.586], [9.853, 1.684, 15.287], [4.364, 3.748, 6.902], [8.675, 5.289, 10.668], [2.912, 9.486, 10.642], [2.082, 4.79, 7.553], [4.171, 7.804, 8.51], [0.012, 1.104, 7.224], [2.969, 9.945, 12.231], [4.382, 6.175, 8.23], [0.307, 8.926, 6.232], [2.952, 1.602, 7.707], [9.201, 2.44, 12.527], [0.258, 8.027, 10.797], [0.819, 3.448, 14.021], [9.841, 6.63, 14.086], [5.263, 8.869, 7.875], [0.408, 4.138, 11.634], [10.396, 8.613, 12.24], [6.665, 4.502, 9.023], [6.775, 7.216, 12.179], [1.795, 2.925, 9.448], [0.81, 10.486, 6.336], [9.025, 9.472, 12.473], [8.231, 9.89, 6.469], [10.464, 0.283, 14.852], [8.473, 5.83, 14.376], [8.616, 4.27, 14.679], [1.224, 1.663, 12.042], [0.596, 0.721, 8.722], [8.005, 1.563, 11.826], [3.386, 6.646, 19.811], [3.448, 6.298, 5.861], [4.139, 8.991, 5.571], [7.368, 6.017, 13.149], [2.369, 0.878, 12.897], [7.503, 2.336, 10.461], [2.056, 1.378, 9.04], [5.356, 7.526, 12.861], [9.372, 8.243, 10.018], [6.157, 8.724, 16.322], [6.7, 6.784, 10.59], [3.707, 1.824, 13.017], [10.251, 5.057, 10.512], [5.612, 3.528, 13.988], [1.498, 8.148, 5.441], [10.365, 4.466, 9.029], [0.252, 2.86, 12.645], [6.758, 9.815, 5.811], [2.825, 8.132, 7.652], [6.19, 3.16, 9.953], [8.307, 6.558, 8.322], [2.994, 7.885, 6.044], [3.973, 8.377, 10.056], [2.987, 0.445, 9.955], [4.553, 3.26, 12.765], [8.932, 0.849, 6.861], [1.497, 8.84, 10.242], [9.318, 9.075, 5.543], [3.603, 5.219, 7.122], [0.397, 2.699, 7.114], [4.455, 2.186, 7.509], [5.073, 0.924, 6.672], [5.264, 3.373, 11.278], [0.604, 6.44, 10.803], [5.297, 2.321, 8.908], [10.45, 8.149, 7.651], [1.056, 3.74, 8.222], [7.934, 6.589, 15.735], [9.045, 8.014, 8.48], [8.076, 9.159, 7.902], [2.053, 5.673, 24.499], [8.51, 2.966, 17.116], [9.049, 5.673, 24.495], [7.365, 0.433, 20.302], [3.176, 6.448, 14.986], [4.299, 8.366, 19.839], [4.017, 0.602, 18.462], [3.731, 2.76, 17.718], [9.042, 2.864, 24.555], [2.047, 0.422, 24.505], [0.3, 1.714, 24.133], [0.304, 0.461, 22.549], [6.778, 7.227, 17.37], [9.055, 9.552, 23.035], [9.054, 0.424, 24.507], [0.299, 3.187, 22.747], [3.801, 6.963, 24.131], [6.877, 1.29, 12.916], [6.198, 7.408, 19.46], [5.55, 8.113, 24.558], [7.32, 6.029, 20.453], [5.546, 0.422, 24.491], [9.881, 8.434, 19.505], [7.308, 0.456, 22.549], [2.052, 4.3, 23.028], [8.845, 4.368, 20.854], [1.908, 4.522, 20.923], [6.687, 2.232, 19.78], [3.84, 4.771, 20.337], [5.46, 9.939, 20.883], [9.046, 4.298, 23.029], [7.287, 5.709, 22.549], [0.145, 5.314, 20.282], [3.67, 0.888, 20.509], [0.473, 5.593, 16.412], [5.544, 4.303, 23.032], [2.053, 2.865, 24.556], [8.743, 7.992, 17.924], [2.051, 8.115, 24.557], [1.827, 1.536, 20.723], [3.956, 8.454, 17.932], [0.644, 6.826, 19.085], [7.305, 8.433, 22.746], [9.098, 1.535, 19.797], [5.546, 5.671, 24.51], [8.884, 9.57, 20.853], [3.789, 0.454, 22.544], [0.541, 10.019, 18.861], [5.551, 9.544, 23.028], [5.543, 2.863, 24.556], [9.144, 6.879, 20.64], [3.802, 8.429, 22.738], [6.881, 10.162, 18.58], [3.796, 1.714, 24.125], [8.199, 3.295, 19.055], [3.798, 3.177, 22.73], [7.568, 5.245, 18.65], [7.3, 6.962, 24.133], [0.304, 8.433, 22.736], [0.305, 5.71, 22.544], [7.293, 3.183, 22.736], [0.526, 1.508, 19.346], [0.304, 6.967, 24.127], [2.052, 9.551, 23.03], [3.805, 5.706, 22.547], [5.658, 0.093, 17.095], [1.686, 1.76, 17.622], [1.714, 7.915, 16.68], [7.296, 1.716, 24.127], [9.056, 8.113, 24.559], [5.717, 4.731, 20.955], [3.935, 10.384, 15.85], [4.994, 5.785, 14.424], [0.325, 3.474, 16.353], [8.758, 0.158, 11.406], [7.688, 8.546, 12.465], [10.488, 3.681, 18.917], [5.427, 2.238, 16.84], [5.308, 6.07, 16.515], [0.19, 9.779, 16.075], [1.52, 0.427, 14.225], [10.144, 7.553, 16.222], [2.546, 3.964, 16.52], [5.533, 9.877, 13.874], [2.356, 9.967, 17.141], [7.383, 2.477, 15.237], [6.934, 0.546, 15.56], [3.852, 2.786, 19.767], [9.324, 10.064, 13.932], [2.971, 6.23, 17.273], [2.802, 9.523, 20.534], [1.524, 5.676, 13.412], [3.632, 4.58, 12.913], [4.111, 4.697, 18.336]]}, "structure_after_r2SCAN": {"cell_angstrom": [10.5, 10.5, 30.0], "elements": "Si Si O O O Si O Si Si O O Si O O Si O O O O O O Si O O Si Si Si Si O O O Si O O O O Si O Si O O O O O Si O O O Si O O Si O Si O O Si O O O Si O Si O O O O O Si O Si O O O O Hf O Hf O Hf O O Hf O Hf Hf O O Hf O O O Hf O Hf O Hf O O O Hf O Hf O Hf Hf O Hf O O O O O O O O O O O O Hf O O O O Hf Hf O O Hf O O O Hf Hf Hf O Hf O O Hf O O O Ce Ce O O O O O O O Ce O Sr Ce Ce O O O Ce O Sr O O", "tags": "0110110001000111101101101011110110011101111111001001001110100000110001002121111122221222211212122111112211122121112121212212121212222122211122111111111111111111111111", "positions_angstrom": [[5.265, 9.789, 6.497], [7.552, 5.766, 9.577], [9.847, 1.404, 15.412], [4.364, 3.748, 6.902], [8.667, 5.264, 10.664], [2.911, 9.444, 10.623], [2.082, 4.79, 7.553], [4.171, 7.804, 8.51], [0.012, 1.104, 7.224], [3.015, 9.898, 12.199], [4.382, 6.175, 8.23], [0.307, 8.926, 6.232], [2.952, 1.602, 7.707], [9.224, 2.224, 12.403], [0.262, 7.949, 10.829], [0.798, 3.162, 13.961], [9.736, 6.396, 13.985], [5.263, 8.869, 7.875], [0.37, 4.039, 11.622], [10.344, 8.549, 12.248], [6.665, 4.502, 9.023], [6.721, 7.111, 12.162], [1.812, 2.928, 9.438], [0.81, 10.486, 6.336], [8.946, 9.391, 12.381], [8.231, 9.89, 6.469], [10.446, 0.092, 14.742], [8.39, 5.554, 14.278], [8.55, 3.986, 14.495], [1.26, 1.559, 11.879], [0.596, 0.721, 8.722], [7.963, 1.445, 11.73], [3.344, 6.259, 19.727], [3.448, 6.298, 5.861], [4.139, 8.991, 5.571], [7.276, 5.855, 13.074], [2.366, 0.829, 12.83], [7.498, 2.298, 10.402], [2.056, 1.378, 9.04], [5.297, 7.429, 12.819], [9.397, 8.184, 10.016], [6.108, 8.333, 16.229], [6.677, 6.761, 10.553], [3.703, 1.768, 12.974], [10.24, 5.009, 10.532], [5.597, 3.432, 14.006], [1.498, 8.148, 5.441], [10.365, 4.466, 9.029], [0.244, 2.694, 12.544], [6.758, 9.815, 5.811], [2.825, 8.132, 7.652], [6.195, 3.158, 9.948], [8.307, 6.558, 8.322], [2.994, 7.885, 6.044], [3.987, 8.352, 10.049], [2.975, 0.389, 9.908], [4.562, 3.208, 12.765], [8.932, 0.849, 6.861], [1.505, 8.762, 10.279], [9.318, 9.075, 5.543], [3.603, 5.219, 7.122], [0.397, 2.699, 7.114], [4.455, 2.186, 7.509], [5.073, 0.924, 6.672], [5.278, 3.355, 11.278], [0.608, 6.369, 10.841], [5.297, 2.321, 8.908], [10.45, 8.149, 7.651], [1.056, 3.74, 8.222], [7.838, 6.23, 15.67], [9.045, 8.014, 8.48], [8.076, 9.159, 7.902], [1.972, 5.301, 24.413], [8.365, 2.727, 17.037], [8.968, 5.301, 24.41], [7.286, 0.054, 20.21], [3.15, 6.3, 15.044], [4.23, 7.989, 19.779], [3.959, 0.235, 18.349], [3.665, 2.396, 17.64], [8.961, 2.492, 24.469], [1.966, 0.051, 24.419], [0.219, 1.343, 24.047], [0.222, 0.089, 22.464], [6.73, 6.885, 17.363], [8.974, 9.18, 22.95], [8.972, 0.052, 24.421], [0.218, 2.815, 22.661], [3.72, 6.591, 24.045], [6.822, 1.202, 12.813], [6.144, 7.083, 19.416], [5.469, 7.741, 24.472], [7.239, 5.682, 20.401], [5.465, 0.05, 24.406], [9.858, 8.055, 19.458], [7.227, 0.084, 22.463], [1.97, 3.928, 22.942], [8.754, 3.995, 20.758], [1.833, 4.144, 20.833], [6.591, 1.856, 19.706], [3.772, 4.368, 20.27], [5.375, 9.584, 20.784], [8.965, 3.926, 22.944], [7.206, 5.337, 22.463], [0.072, 4.937, 20.234], [3.595, 0.503, 20.422], [0.459, 5.316, 16.201], [5.462, 3.931, 22.946], [1.972, 2.493, 24.47], [8.722, 7.629, 17.863], [1.97, 7.743, 24.471], [1.74, 1.128, 20.589], [3.892, 8.075, 17.868], [0.626, 6.435, 19.064], [7.224, 8.061, 22.66], [9.0, 1.169, 19.649], [5.465, 5.299, 24.424], [8.824, 9.206, 20.744], [3.708, 0.082, 22.458], [0.453, 9.66, 18.697], [5.47, 9.172, 22.942], [5.462, 2.491, 24.47], [9.076, 6.51, 20.556], [3.721, 8.057, 22.652], [6.82, 9.787, 18.472], [3.714, 1.342, 24.039], [8.084, 2.943, 19.003], [3.717, 2.805, 22.645], [7.476, 4.922, 18.584], [7.219, 6.59, 24.047], [0.222, 8.061, 22.65], [0.224, 5.338, 22.458], [7.212, 2.811, 22.651], [0.436, 1.138, 19.229], [0.222, 6.595, 24.041], [1.971, 9.179, 22.944], [3.724, 5.334, 22.461], [5.605, -0.292, 16.976], [1.622, 1.413, 17.538], [1.548, 7.594, 16.81], [7.215, 1.345, 24.041], [8.975, 7.741, 24.473], [5.652, 4.368, 20.862], [3.87, 10.009, 15.734], [4.997, 5.716, 14.453], [0.293, 3.182, 16.346], [8.617, 0.006, 11.251], [7.646, 8.424, 12.467], [10.422, 3.326, 18.803], [5.346, 1.89, 16.734], [5.238, 5.737, 16.549], [0.218, 9.4, 15.768], [1.472, 0.354, 14.104], [10.06, 7.254, 16.126], [2.474, 3.628, 16.45], [5.42, 9.79, 13.689], [2.289, 9.625, 17.061], [7.294, 2.217, 15.205], [6.837, 0.23, 15.44], [3.786, 2.395, 19.692], [9.235, 10.125, 13.768], [2.892, 5.915, 17.289], [2.714, 9.14, 20.421], [1.486, 5.43, 13.546], [3.634, 4.52, 12.921], [4.027, 4.309, 18.271]]}, "run_times": ["melt and quench of 2 cells with the learned potential PET-MAD, 64 runs (166 atoms): 2,033 to 5,588 s each on 4 vCPUs (AMD EPYC, Intel Xeon).", "r²SCAN relaxation, 128 runs (166 atoms): 487 to 14,001 s each on 16 vCPUs (AMD EPYC, Intel Xeon).", "HSE06 single point, 4 runs (166 atoms): 531 to 1,068 s each on 16 vCPUs (AMD EPYC, Intel Xeon)."]}